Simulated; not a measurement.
{"formula": "NaPb2ScO6", "space_group": "R3", "property": "band gap", "method": {"name": "HSE06, without phonons or spin–orbit coupling, but for the values that name the coupling", "program": "dft", "known_error": "In our tests on 150 semiconductors to which it gave 1 to 4 eV, HSE06 missed the measured gap by 0.3 eV on average, and was up to about 1 eV too narrow in ionic ones."}, "notes": ["HSE06's band edges were sought on its k-mesh, at points where the ground state's bands lie at or near their edges, and where its own levels pointed to a narrower gap. So a place that symmetry doesn't fix is usually taken from those bands, and is only rough.", "The change that spin–orbit coupling makes to the gap is from HSE06 made self-consistent with it.", "Coordinates of k are in the reciprocal axes of the conventional cell."], "structure": {"cell": {"a": 5.586, "c": 14.742}, "sites": [["Na", "3a", 0, 0, 0], ["Pb", "3a", 0, 0, 0.2184], ["Pb", "3a", 0, 0, 0.7211], ["Sc", "3a", 0, 0, 0.5104], ["O", "9b", 0.0024, 0.3141, 0.1195], ["O", "9b", 0.0682, 0.6932, 0.2784]], "relaxed_in": "r²SCAN", "starting_structure": "a calculated one from the Alexandria database"}, "values": {"band_gap_eV": 2.01, "gap_type": "indirect", "valence_top_at": "near k = (0, 0, 0.6)", "conduction_bottom_at": "Γ", "least_direct_gap_eV": 2.04, "least_direct_gap_at": "Γ", "band_gap_with_spin_orbit_eV": 2.0, "least_direct_gap_with_spin_orbit_eV": 2.04}, "ground_state": {"method": "r²SCAN", "program": "dft", "energy_above_hull_meV_per_atom": 32, "band_gap_eV": 1.31, "band_gap_with_spin_orbit_eV": 1.32, "magnetic_order": "none"}, "notes_on_the_results": {"notes": ["At their nearest, the two edges' k-points lie 0.26 Å⁻¹ apart."]}, "run_times": {"this_property": ["HSE06 single point with band energies, 2 runs (10 atoms): 10 s (3×3×3 k-mesh, bands at 2 k-points) and 20 s (5×5×5 k-mesh, bands at 5 k-points) on 16 vCPUs.", "HSE06+SOC single point with band energies (10 atoms, 3×3×3 k-mesh, bands at 2 k-points): 1.8 min on 16 vCPUs (Intel Xeon).", "Together these used 37 vCPU-minutes."]}}